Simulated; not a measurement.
{"formula": "V5NiRh4", "space_group": "Pmmm", "property": "relaxed structure and formation energy", "method": {"name": "r²SCAN", "program": "dft", "known_error": "On magnetic metals in our tests, it missed measured formation enthalpies by 0.08 eV per atom and volumes by 2% on average. Its competing phases and elements may have used any of our builds. Put on one zero, their energies agreed within 0.13 meV per atom in nine of ten, but about one magnetic run in fifty ended in another state."}, "notes": ["A learned potential took the relaxation's first steps, and DFT finished it. No distortion of lower symmetry was looked for, except any that an order of spins or orbitals brings, so the crystal may be unstable against one.", "The hull is built from a list of measured and predicted phases of these elements, in the same method. Most of those were relaxed by a learned potential and then loosely by DFT, which in a few left the potential's cell as it was.", "In our tests the cohesive energies of 22 transition metals missed by 0.4 eV per atom on average, and a compound carries its elements' errors in proportion.", "The states at the Fermi level are averaged over about 0.1 eV.", "A label such as V1 counts that element's sites, in the structure's order.", "The formation energy is relative to bcc V, ferromagnetic fcc Ni and fcc Rh.", "Our list of phases has no other structure of this formula, so none was compared.", "r²SCAN can give a metal moments that are too large, or that the real one lacks, and can choose the wrong order."], "structure": {"cell": {"a": 2.722, "b": 3.613, "c": 13.402}, "sites": [["V", "1a", 0, 0, 0], ["V", "2q", 0, 0, 0.204], ["V", "2q", 0, 0, 0.4059], ["Ni", "1h", 0.5, 0.5, 0.5], ["Rh", "2t", 0.5, 0.5, 0.1022], ["Rh", "2t", 0.5, 0.5, 0.3068]], "relaxed_in": "r²SCAN", "before_relaxation": {"source": "a calculated one from the Alexandria database", "space_group": "Pmmm", "cell": {"a": 2.715, "b": 3.674, "c": 13.463}, "sites": [["V", "1a", 0, 0, 0], ["V", "2q", 0, 0, 0.2034], ["V", "2q", 0, 0, 0.4059], ["Ni", "1h", 0.5, 0.5, 0.5], ["Rh", "2t", 0.5, 0.5, 0.1021], ["Rh", "2t", 0.5, 0.5, 0.3067]]}}, "values": {"formation_energy_eV_per_atom": -0.355, "energy_above_hull_meV_per_atom": 48, "cohesive_energy_eV_per_atom": 5.33, "band_gap_eV": 0.0, "states_at_fermi_level_per_eV_per_atom": 0.85, "unenhanced_sommerfeld_coefficient_mJ_per_K2_per_mol_of_atoms": 2.01, "density_g_per_cm3": 9.13, "volume_Å3_per_atom": 13.18, "magnetic_order": "antiferromagnetic", "kind_of_order_is_decided_in_this_method": true, "net_moment_μB_per_formula_unit": 0.0, "dimensions_of_bonding": 3, "is_polar": false, "nearest_neighbours_Å": {"V–V": 2.52, "Ni–Rh": 2.59, "V–Rh": 2.62}, "neighbours": {"V1": "8 Rh at 2.64 Å and 4 V (2 at 2.72 and 2 at 2.73 Å) [cuboctahedron]", "V2": "8 Rh (4 at 2.64 and 4 at 2.65 Å) and 4 V (1 at 2.71, 2 at 2.72 and 1 at 2.73 Å) [cuboctahedron]", "V3": "4 V (1 at 2.52, 1 at 2.71 and 2 at 2.72 Å), 4 Ni at 2.59 Å and 4 Rh at 2.62 Å [cuboctahedron]", "Ni": "2 Rh at 2.59 Å, 8 V at 2.59 Å and 2 Ni at 2.72 Å [cuboctahedron]", "Rh1": "8 V at 2.64 Å and 4 Rh (2 at 2.72 and 2 at 2.74 Å) [cuboctahedron]", "Rh2": "1 Ni at 2.59 Å, 8 V (4 at 2.62 and 4 at 2.65 Å) and 3 Rh (2 at 2.72 and 1 at 2.74 Å) [cuboctahedron]"}, "lowest_mixture_of_other_formulas": [{"formula": "VRh", "space_group": "Cmmm", "share_of_atoms": 0.733, "formation_energy_eV_per_atom": -0.442, "structure_is_from": "the Materials Project"}, {"formula": "VNi3", "space_group": "I4/mmm", "share_of_atoms": 0.133, "formation_energy_eV_per_atom": -0.223, "structure_is_from": "the Materials Project"}, {"formula": "V3Rh", "space_group": "Pm-3n", "share_of_atoms": 0.133, "formation_energy_eV_per_atom": -0.365, "structure_is_from": "the Materials Project"}], "energy_above_that_mixture_meV_per_atom": 48}, "run_times": {"relaxation_and_ground_state": ["The learned potential PET-OMat, first guess at the structure, which DFT may not use (10 atoms): 6 s on 4 vCPUs (AMD EPYC).", "r²SCAN single point, 2 runs (10 atoms, 70 k-points, spin-polarised): 5.0 to 6.8 min each on 4 vCPUs (AMD EPYC).", "r²SCAN relaxation, 8 runs (spin-polarised): from 30 s (10 atoms, 280 k-points, 6 steps) to 58 s (10 atoms, 720 k-points, 4 steps) on 16 vCPUs (AMD EPYC), summing to 5.7 min.", "r²SCAN single point, 11 runs (10 atoms, light settings): from 11 s (252 k-points) to 1.9 min (252 k-points, spin-polarised) on 4 vCPUs (AMD EPYC), summing to 9.4 min.", "r²SCAN single point, 30 runs (spin-polarised): from 16 s (20 atoms, 120 k-points, light settings) to 54 s (20 atoms, 360 k-points) on 16 vCPUs (AMD EPYC), summing to 12 min.", "r²SCAN single point with band energies (20 atoms, 360 k-points, bands at 161 k-points, spin-polarised): 81 s on 16 vCPUs (AMD EPYC).", "Together these used 6.4 vCPU-hours."]}}